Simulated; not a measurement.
{"formula": "Pd2Ga", "space_group": "Pnma", "property": "a calculation that gave no result", "of": "relaxed structure and ground state", "method": {"name": "HSE06", "program": "VASP 6.6.1", "in_general": "The crystal is relaxed with density functional theory in VASP, a plane-wave PAW code, using HSE06, a hybrid functional with a quarter of exact exchange at short range, with spin. DFT starts from a learned potential's guess (PET-MAD or PET-OMat) where that lies near the starting structure, and from the starting structure too where the guess goes far. A few collinear magnetic orders are tried wherever a moment survives, and the relaxation keeps the starting symmetry unless such an order lowers it. All this is at 0 K, for perfectly ordered crystals, without zero-point energy, spin–orbit coupling, a Hubbard U or long-range dispersion forces. VASP gives the energies, forces and stresses, and our own optimiser moves the atoms and the cell, with the stress corrected for the finite cutoff."}, "notes": ["Its times may leave out other runs that it had begun."], "structure": {"relaxed_in": null, "starting_structure": "a measured one from the Crystallography Open Database", "before_relaxation": {"space_group": "Pnma", "cell": {"a": 5.483, "b": 4.056, "c": 7.786}, "sites": [["Pd", "4c", 0.0429, 0.25, 0.2106], ["Pd", "4c", 0.1651, 0.25, 0.5666], ["Ga", "4c", 0.2016, 0.25, 0.8932]]}}, "notes_on_the_results": {"notes": ["The cell is over our size limit for HSE06 in VASP, which counts its volume, electrons and k-points."]}, "run_times": {"this_calculation": ["VASP, r²SCAN single point, 2 runs (12 atoms, light settings): 5.5 min (36 k-points, spin-polarised) and 9.3 min (140 k-points) on 4 vCPUs (AMD EPYC).", "VASP, r²SCAN single point, 2 runs (12 atoms): 3.8 min (140 k-points, spin-polarised, light settings) and 6.5 min (280 k-points) on 16 vCPUs.", "The learned potential PET-OMat, finite-difference Hessian to precondition DFT's relaxation, 2 runs (12 atoms): 7 to 8 s each on 4 vCPUs.", "VASP, r²SCAN relaxation, 2 runs (12 atoms): 4.9 min (120 k-points, 2 steps) and 26 min (280 k-points, 6 steps) on 16 vCPUs (AMD EPYC).", "Together these used 12 vCPU-hours."]}}